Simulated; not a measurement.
{"formula": "Sr3Te2Se", "space_group": "P-3m1", "property": "dielectric response", "method": {"name": "r²SCAN perturbation theory for the field, and r²SCAN+rVV10 finite displacements for the vibrations, at 0 K", "program": "dft", "known_error": "In our tests against measurements, in r²SCAN, electronic permittivities of main-group and closed-shell compounds were typically 4% too high (65 crystals), and static ones under 20 were 4% off (85, mostly measured at room temperature)."}, "notes": ["The indices and the reflectance, at normal incidence, hold well below the gap and above the vibrations, and the polarisability is by Clausius and Mossotti's relation. A single permittivity is a mean over directions, and the single index and the reflectance follow from the mean electronic permittivity. The principal indices are listed lowest first, and the birefringence is their spread.", "Tensors have x along a and y in the plane of a and b, and a Born tensor is that of the atom at its site's listed position, with a row for each direction of the field. An element's sites are numbered in the structure's order.", "The listed frequencies are harmonic, at Γ and transverse, with each degenerate set given once. Stability away from Γ wasn't calculated.", "The values leave out spin–orbit coupling.", "The remaining notes are on the crystal's structure and ground state.", "The gap in r²SCAN+rVV10 is typically 20 to 30% too narrow, by our tests.", "With spin–orbit coupling a gap in r²SCAN+rVV10 is usually too narrow, so it needn't be nearer the real one than the gap without."], "values": {"static_permittivity": 10.3, "electronic_permittivity": 5.2, "ionic_permittivity": 5.13, "refractive_index": 2.28, "principal_refractive_indices": [2.276, 2.282, 2.282], "birefringence": 0.006, "reflectance_below_the_gap": 0.152, "electronic_polarisability_Å3_per_formula_unit": 29.0, "static_permittivity_tensor": [[10.3, 0, 0], [0, 10.3, 0], [0, 0, 10.3]], "electronic_permittivity_tensor": [[5.21, 0, 0], [0, 5.21, 0], [0, 0, 5.18]], "born_charges_e": [{"site": "Sr1", "mean": 2.31, "tensor": [[2.31, 0, 0], [0, 2.31, 0], [0, 0, 2.3]]}, {"site": "Sr2", "mean": 2.38, "tensor": [[2.37, 0, 0], [0, 2.37, 0], [0, 0, 2.41]]}, {"site": "Te", "mean": -2.3, "tensor": [[-2.29, 0, 0], [0, -2.29, 0], [0, 0, -2.31]]}, {"site": "Se", "mean": -2.48, "tensor": [[-2.47, 0, 0], [0, -2.47, 0], [0, 0, -2.49]]}], "infrared_active_frequencies_cm-1": [75, 103, 118, 127, 128, 169], "permittivity_that_each_adds": [0.01, 0.01, 0.11, 3.31, 1.69, 0.01], "other_optical_frequencies_cm-1": [68, 93, 112, 165], "highest_polar_longitudinal_frequency_cm-1": 181}, "structure": {"cell": {"a": 4.61, "c": 11.32}, "sites": [["Sr", "1a", 0, 0, 0], ["Sr", "2d", "1/3", "2/3", 0.3467], ["Te", "2d", "1/3", "2/3", 0.8268], ["Se", "1b", 0, 0, 0.5]], "relaxed_in": "r²SCAN+rVV10", "starting_structure": "a calculated one from the Open Quantum Materials Database"}, "ground_state": {"method": "r²SCAN+rVV10", "program": "dft", "energy_above_hull_meV_per_atom": 15, "magnetic_order": "none"}, "notes_on_the_results": {"notes": ["Of the 5.13 that the ions add to the mean permittivity, 3.31 comes from the vibration at 127 cm⁻¹ (kinetic energy 51% Sr, 33% Se and 16% Te) and 1.69 from that at 128 cm⁻¹ (55% Sr, 23% Te and 22% Se). The lowest vibration that adds 0.1 or more is at 118 cm⁻¹ (51% Sr, 25% Te and 24% Se), and adds 0.11. The polar vibrations' mean frequency, weighted by what each adds and taken over inverse squares, is 127 cm⁻¹.", "The lowest optical vibration's kinetic energy is 61% Te and 39% Sr, and the highest one's 66% Sr and 25% Se.", "The structure's symmetry forbids piezoelectricity."]}, "run_times": {"this_property": ["r²SCAN+rVV10 finite-difference Γ-point phonons with their ground state (6 atoms, 72 k-points): 15 s on 16 vCPUs (AMD EPYC).", "r²SCAN DFPT permittivity and Born charges with their ground state (6 atoms, 72 k-points, further k-points of its own for the field's response): 65 s on 4 vCPUs (AMD EPYC).", "Together these used 8.3 vCPU-minutes."]}}